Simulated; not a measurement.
{"step": "SiF2CH3* → CH3* + SiF2*", "face": "W(110)", "about": "Part of a network of reactions for the thermal atomic layer deposition of W on itself. The slab was cut from the crystal at rev-vdW-DF2's lattice (a = 3.172 Å), and is 6.7 Å thick, with its lowest 50% of atoms held. In rev-vdW-DF2's tests of this slab with Cl, CO and an adatom, a finer k-mesh than the energies' moved an energy of adsorption by up to 0.04 eV (2.1%), a wider cell (where the site was the same) by 0.010 eV (0.5%), and more held layers by 0.02 eV (0.8%), where the percentages are of those energies' mean size.", "method": "Plane-wave PAW DFT in our DFT code. rev-vdW-DF2 made the structures and vibrations, from starts that learned potentials proposed, and r²SCAN+rVV10, optB88-vdW and RPBE are single points on those structures. optB88-vdW is close kin to rev-vdW-DF2, so their agreement shows little, and RPBE has no dispersion, so it binds large fragments too weakly. A star marks what is adsorbed. Each fragment is alone in its cell on a clean face, where a film that grows is crowded and rough. Energies are electronic, with no zero-point energy unless they say so. The slab is W64, with its lowest 32 atoms held, in a cell of 1.14 nm² by 25 Å, with a dipole correction. Its k-mesh is 3×3 for structures and 3×3 for energies, which are extrapolated from a Gaussian smearing of 0.2 eV. Each energy had a search for lower electronic states. rev-vdW-DF2's also tested for a magnet, and the other methods have spin only where it found one. Wavenumbers are with the slab held still, so by the reduced mass the stretch of a bond to one of its atoms is too low, by up to about half where that atom is much the lighter. Reactants and products are each at their lowest found, and apart, from runs that aren't among those timed here. Atoms count as bonded within 1.22 times the sum of their covalent radii plus 0.1 Å, and hollows of different stacking aren't told apart.", "search": "The learned potential PET-MAD began 18 scans and 40 guesses with the bonds half made, and refined the lowest, which it also tried at 24 other places. Another learned potential climbed from 32 copies of the lowest tops. DFT tried 5 of the lowest paths, and a lower one may exist. Moves between sites and conformers are taken to be faster than the step. One calculator jumped between all these structures, which is the likely cause of any warning on its trajectory's energy.", "known_errors": ["Against 15 barriers of small molecules on Ru, Rh, Ir and NiAl, derived from measurements (three are those of functionals that match molecular beams, one of them RPBE), the mean absolute error was 0.41 eV (46% of the mean size) in rev-vdW-DF2, 0.50 (55%) in r²SCAN+rVV10, 0.35 (39%) in optB88-vdW and 0.16 (18%) in RPBE. On average rev-vdW-DF2 put the 7 from the gas 0.56 eV (77%) too low, the 5 splittings on the surface 0.29 eV (31%) too low and the 3 recombinations 0.28 eV (22%) too high. In rev-vdW-DF2, 29 differences between them of over 0.2 eV (0.87 on average) were 58% off, and 86% had the right sign. So rev-vdW-DF2 missed our pass mark (0.2 eV and 25%, with differences under 50% off and 85% right in sign). RPBE met it. Trends between faces are barely tested. No measured case had a halogen, a precursor or a large ligand, or was on Mo or a silicide.", "A random 162 steps were searched again on PET-MAD alone, about three times as hard and from another seed. In rev-vdW-DF2 its top was over 0.1 eV lower (about 14% of a typical barrier) in 24, and that much higher in 11. Only 10 of the lower ones were converged saddles that lead to the products, and those were at most 0.5 eV lower.", "As a test of the program alone, VASP made r²SCAN+rVV10 single points on the same structures for 1099 steps of smaller fragments without spin. Its barriers differed from our DFT code's by a mean 0.004 eV (0.6% of their mean size), and by at most 0.03."], "outcome": "The top is a saddle that was converged on DFT's forces, with a negative curvature along its mode. DFT relaxations from its two sides gave the structures before and after it. Those could stop at 0.05 eV/Å, so either may be a shelf and no true minimum.", "top_above_the_reactants_eV": {"rev-vdW-DF2": 0.61, "r²SCAN+rVV10": 0.58, "optB88-vdW": 0.73, "RPBE": 0.8, "range": "0.22 eV, 32% of their mean size (0.15 eV without RPBE)"}, "reaction_energy_eV": {"rev-vdW-DF2": -0.24, "r²SCAN+rVV10": -0.33, "optB88-vdW": -0.07, "RPBE": -0.06, "range": "0.27 eV, 154% of their mean size (0.26 eV without RPBE)", "signs": "agree"}, "rates": {"about": "By transition-state theory, at kT/h over the highest in free energy of the top and the two sides, with no tunnelling, diffusion or count of equivalent paths. Where two fragments meet, a constant is per site, and is to be multiplied by both coverages. The adsorbate's atoms vibrate harmonically on a rigid slab, with imaginary modes and those under 50 cm⁻¹ raised to that, which understates the entropy of what is loosely bound.", "°C": [200, 300, 400], "forward": {"rev-vdW-DF2_zero_point_change_to_the_top_eV": -0.06, "rev-vdW-DF2_prefactor_over_the_top_at_300_°C_per_s": "1.4e+12", "log10_rate_constant_per_s": {"rev-vdW-DF2": [6.3, 7.3, 8.0], "r²SCAN+rVV10": [6.6, 7.6, 8.3], "optB88-vdW": [5.0, 6.2, 7.1], "RPBE": [4.2, 5.6, 6.6], "range": [2.4, 2.0, 1.7], "range_without_RPBE": [1.6, 1.4, 1.2]}}, "backward": {"rev-vdW-DF2_zero_point_change_to_the_top_eV": 0.03, "rev-vdW-DF2_prefactor_over_the_top_at_300_°C_per_s": "4.3e+12", "log10_rate_constant_per_s": {"rev-vdW-DF2": [3.3, 5.0, 6.1], "r²SCAN+rVV10": [2.6, 4.4, 5.6], "optB88-vdW": [3.8, 5.3, 6.4], "RPBE": [3.1, 4.8, 6.0], "range": [1.2, 0.9, 0.8], "range_without_RPBE": [1.2, 0.9, 0.8]}}}, "in_rev-vdW-DF2": {"apart": {"SiF2CH3*": "Si to 3 W; F to 1 W (×2)", "CH3*": "C to 3 W", "SiF2*": "Si to 4 W; F to 1 W"}, "along_the_path": {"before": {"eV_against_the_top_on_the_structures_mesh": -0.47, "parting_C1–Si5_Å": 1.9, "bonded": "Si to 3 W; F to 1 W"}, "top": {"eV_against_the_top_on_the_structures_mesh": 0.0, "parting_C1–Si5_Å": 2.32, "bonded": "C to 2 W; H to 1 W; Si to 3 W; F to 1 W"}, "after": {"eV_against_the_top_on_the_structures_mesh": -0.74, "parting_C1–Si5_Å": 3.52, "bonded": "C to 3 W; H to 1 W (×2); Si to 3 W; F to 1 W"}}, "at_the_top": {"bonds_to_the_slab_Å": {"C1–W(s)": [2.4, 2.58], "H2–W(s)": [2.05], "Si5–W(s)": [2.45, 2.65, 2.89], "F7–W(s)": [2.48]}, "own_bonds_Å": {"C1–H2": 1.16, "C1–H3": 1.1, "C1–H4": 1.11, "C1–Si5": 2.32, "Si5–F6": 1.61, "Si5–F7": 1.68}, "bader_charge_e": -0.67, "bader_charges_e": {"C1": -0.54, "H2": -0.05, "H3": 0.04, "H4": 0.06, "Si5": 1.55, "F6": -0.86, "F7": -0.86}, "work_function_eV": {"clean": 5.02, "with_it": 4.97}, "d_band_centre_of_the_bonded_atoms_when_clean_eV": 0.0, "largest_move_of_a_slab_atom_Å": 0.08, "wavenumbers_cm-1": "124i 70 102 121 164 197 238 269 323 343 382 601 664 798 848 1192 1372 1456 2365 2876 2919", "structure_Å": "C1 0.00 0.00 2.12; H2 0.48 -1.05 2.03; H3 0.84 0.67 2.37; H4 -0.47 -0.17 3.11; Si5 -2.28 0.42 2.09; F6 -2.34 1.06 3.56; F7 -2.43 -1.22 2.46; W(s) 0.27 -1.49 0.03; W(s) -0.69 1.07 0.08; W(s) -2.54 -1.57 0.00; W(s) -3.44 1.10 0.04"}}, "run_times": ["a search for a fragment's poses with the learned potential PET-MAD (71 atoms): 268 s on 16 vCPUs (AMD EPYC).", "a search for a step's saddles with the learned potential PET-MAD (71 atoms): 972 s on 16 vCPUs (AMD EPYC).", "rev-vdW-DF2 search for a saddle and its ends in our DFT code, with the learned potential PET-MAD choosing the steps, 2 runs (71 atoms): 2,024 to 2,469 s each on 16 vCPUs (AMD EPYC, Intel Xeon).", "rev-vdW-DF2 relaxation of a slab in our DFT code (64 atoms): 78 s on 16 vCPUs (Intel Xeon).", "rev-vdW-DF2 single point on a slab in our DFT code, with a search for lower electronic states, 3 runs (64 to 71 atoms): 122 to 369 s each on 16 vCPUs (AMD EPYC, Intel Xeon).", "r²SCAN+rVV10 single point on a slab in our DFT code, with a search for lower electronic states, 2 runs (64 to 71 atoms): 151 to 218 s each on 16 vCPUs (AMD EPYC).", "optB88-vdW single point on a slab in our DFT code, with a search for lower electronic states, 2 runs (64 to 71 atoms): 45 to 218 s each on 16 vCPUs (AMD EPYC, Intel Xeon).", "RPBE single point on a slab in our DFT code, with a search for lower electronic states, 2 runs (64 to 71 atoms): 29 to 37 s each on 16 vCPUs (AMD EPYC).", "searches for saddles and their ends with a learned potential, and not DFT (71 atoms): 17 s on one shared H100.", "rev-vdW-DF2 force constants of an adsorbate by finite differences in our DFT code, 2 runs (71 atoms): 620 to 869 s each on 16 vCPUs (AMD EPYC)."]}